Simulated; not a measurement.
{"formula": "Mg5InBi4", "space_group": "C2/m", "property": "orbital make-up of the electronic states", "method": {"name": "r²SCAN+rVV10, with Löwdin's projections of the states", "program": "our DFT code", "known_error": "In our tests on 61 crystals, our DFT code and VASP agreed within 0.05 eV on a centre and 1 point on a share nine times in ten, but another choice of orbitals often changes a share by 10 to 60% of itself, and typically moves a centre by 0.1 eV, or by 0.3 for an early metal's d and 0.7 for a metal's p."}, "notes": ["Our DFT code projects the states on free atoms' orbitals, made orthogonal by Löwdin's method, and our own script averages over energy, so counts and shares are approximate.", "A shell's centre is the mean energy of the middle 80% of its filled states, over all its element's atoms, and its marks are the means around their 10% and 90% points. Its count includes its share of the bonds, so a formally empty shell has one too.", "Energies are from the Fermi level, and states are counted down to −17 eV. A shell may have gaps between its marks, so its centre is a mean and needn't be a level. Weight in a distant band can pull a mark far out, and the centre too.", "Densities of states are of both spins, and are converged to about 5%, except beside narrow peaks and in dips. Those at the Fermi level are averaged over about 0.1 eV, so beside a steep edge they take in its tail.", "The rest of the states lies in shells that aren't named, such as most elements' outer s, or in no orbital, as between the atoms. Most metals' empty p shells aren't projected on, so their neighbours' counts and shares take in part of that weight.", "These states are calculated without spin–orbit coupling, which would split Bi 6p and In 5p."], "values": {"filled_shells": {"In 5s": {"electrons_per_atom": 1.5, "centre_eV": -4.63, "lower_mark_eV": -7.8, "upper_mark_eV": -0.6}, "In 5p": {"electrons_per_atom": 1.6, "centre_eV": null, "lower_mark_eV": null, "upper_mark_eV": -1.4}, "Bi 6s": {"electrons_per_atom": 1.8, "centre_eV": -11.12, "lower_mark_eV": -11.6, "upper_mark_eV": -8.2}, "Bi 6p": {"electrons_per_atom": 4.5, "centre_eV": -2.57, "lower_mark_eV": -4.8, "upper_mark_eV": -0.9}}, "states_at_the_fermi_level_per_eV_per_atom": 0.15, "mean_states_per_eV_per_atom_in_ranges_from_the_fermi_level": {"−1.5 to 0 eV": 0.39, "−0.3 to 0 eV": 0.14, "0 to 0.3 eV": 0.16, "0 to 1.5 eV": 0.27}, "shares_at_the_fermi_level_percent": {"Bi 6p": 49, "In 5s": 26, "In 5p": 3, "Bi 6s": 2, "the rest": 20}, "states_at_the_fermi_level_per_eV_per_atom_of_its_element": {"In 5s": 0.39, "In 5p": 0.045, "Bi 6s": 0.009, "Bi 6p": 0.18}}, "structure": {"cell": {"a": 17.769, "b": 4.577, "c": 7.218, "beta": 91.3}, "sites": [["Mg", "2a", 0, 0, 0], ["Mg", "4i", 0.3187, 0, 0.9939], ["Mg", "4i", 0.319, 0, 0.5143], ["In", "2c", 0, 0, 0.5], ["Bi", "4i", 0.1774, 0, 0.747], ["Bi", "4i", 0.4476, 0, 0.7622]], "relaxed_in": "r²SCAN+rVV10", "starting_structure": "a calculated one from the Alexandria database"}, "ground_state": {"method": "r²SCAN+rVV10", "program": "our DFT code", "energy_above_hull_meV_per_atom": 69, "magnetic_order": "none"}, "notes_on_the_results": {"notes": ["Part of In 5p lies far down, among the s bands, which pull its lower mark down to −11.2 eV, and can pull its centre too, which comes out at −4.37 eV, so neither is given as a value.", "Within 1.5 eV of the Fermi level the density of states, per eV and atom and averaged over about 0.1 eV, is highest (0.66) at −0.90 eV. Within 1.5 eV of the Fermi level it is lowest (0.075) at +0.65 eV."]}, "run_times": {"this_property": ["Our DFT code, r²SCAN+rVV10 single point with density of states (10 atoms, 320 k-points, 2,025-point k-mesh for the density of states): 65 s on 16 vCPUs (AMD EPYC)."]}}